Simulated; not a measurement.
{"formula": "C20H14S2", "space_group": "P2_1/c", "property": "relaxed structure and formation energy", "method": {"name": "r²SCAN+rVV10", "program": "dft", "known_error": "On molecular and organic crystals with hydrogen in our tests, none with a Hubbard U, it put 14 formation energies 0.1 eV per atom below their measured enthalpies, and made volumes 5% too small, on average. Its competing phases and elements may have used any of our builds. Put on one zero, their energies agreed within 0.13 meV per atom in nine of ten, but about one magnetic run in fifty ended in another state."}, "notes": ["A learned potential took the relaxation's first steps, and DFT finished it. No distortion of lower symmetry was looked for, except any that an order of spins or orbitals brings, so the crystal may be unstable against one.", "The hull is built from a list of measured and predicted phases of these elements, in the same method. Most of those were relaxed by a learned potential and then loosely by DFT, which in a few left the potential's cell as it was.", "The formation energy leaves out zero-point energy, which matters with so much hydrogen.", "The cohesive energy is relative to free atoms, and not to free molecules.", "An organic compound can lie far above the hull and still keep, since its bonds change only over high barriers.", "The groups are judged by their atoms' distances, and leave out bonds to metals.", "A label such as C1 counts that element's sites, in the structure's order.", "The formation energy is relative to graphite, H₂ molecules and orthorhombic S₈.", "Our list of phases has no other structure of this formula, so none was compared."], "caution": "Some of these results are doubtful; see the notes after them.", "structure": {"cell": {"a": 14.052, "b": 7.265, "c": 6.941, "beta": 99.25}, "sites": [["C", "4e", 0.0426, 0.0428, 0.1939], ["C", "4e", 0.0551, 0.5796, 0.3704], ["C", "4e", 0.0869, 0.0859, 0.3859], ["C", "4e", 0.0995, 0.5393, 0.5601], ["C", "4e", 0.1832, 0.0493, 0.4464], ["C", "4e", 0.1989, 0.576, 0.6244], ["C", "4e", 0.2387, 0.5325, 0.8119], ["C", "4e", 0.2409, 0.0852, 0.632], ["C", "4e", 0.3347, 0.0369, 0.6426], ["C", "4e", 0.4133, 0.0577, 0.8117], ["H", "4e", 0.0443, 0.1492, 0.4851], ["H", "4e", 0.0973, 0.6417, 0.2695], ["H", "4e", 0.2126, 0.1463, 0.7534], ["H", "4e", 0.2413, 0.637, 0.5233], ["H", "4e", 0.3831, 0.1025, 0.9393], ["H", "4e", 0.4517, 0.5718, 0.3467], ["H", "4e", 0.4666, 0.1597, 0.7831], ["S", "4e", 0.3587, 0.5592, 0.9229]], "relaxed_in": "r²SCAN+rVV10", "before_relaxation": {"source": "a measured one from the Crystallography Open Database", "space_group": "P2_1/c", "cell": {"a": 14.175, "b": 7.407, "c": 7.026, "beta": 99.32}, "sites": [["C", "4e", 0.0423, 0.0435, 0.1923], ["C", "4e", 0.0547, 0.581, 0.3734], ["C", "4e", 0.0865, 0.0875, 0.383], ["C", "4e", 0.0986, 0.5398, 0.5614], ["C", "4e", 0.1816, 0.0504, 0.444], ["C", "4e", 0.1976, 0.5776, 0.6273], ["C", "4e", 0.2368, 0.5334, 0.8126], ["C", "4e", 0.24, 0.087, 0.6297], ["C", "4e", 0.3325, 0.0369, 0.6395], ["C", "4e", 0.4117, 0.057, 0.8075], ["H", "4e", 0.05, 0.143, 0.469], ["H", "4e", 0.0916, 0.6358, 0.2876], ["H", "4e", 0.2155, 0.1409, 0.7344], ["H", "4e", 0.2355, 0.6326, 0.5437], ["H", "4e", 0.3857, 0.1032, 0.919], ["H", "4e", 0.4417, 0.5608, 0.3393], ["H", "4e", 0.4596, 0.1416, 0.7739], ["S", "4e", 0.3559, 0.5618, 0.9237]]}}, "values": {"formation_energy_eV_per_atom": 0.009, "energy_above_hull_meV_per_atom": 134, "cohesive_energy_eV_per_atom": 5.35, "band_gap_eV": 1.18, "gap_is_direct": false, "least_direct_gap_eV": 1.21, "density_g_per_cm3": 1.51, "volume_Å3_per_atom": 9.71, "magnetic_order": "none", "covalent_groups_of_non_metals_per_formula_unit": {"C20H14S2": 1}, "dimensions_of_bonding": 0, "is_polar": false, "nearest_neighbours_Å": {"C–H": 1.08, "C–C": 1.35, "C–S": 1.75}, "neighbours": {"C1, C4 and C5": "3 C at 1.38 to 1.45 Å", "C2, C3, C6 and C8": "1 H at 1.08 to 1.09 Å and 2 C at 1.35 to 1.43 Å (C–C–C 114 to 122°)", "C7 and C9": "2 C at 1.35 to 1.48 Å (122 to 128° apart) and 1 S at 1.75 to 1.76 Å", "C10": "3 H at 1.09 Å and 1 C at 1.48 Å", "H1, H2, H3, H4, H5, H6 and H7": "1 C at 1.08 to 1.09 Å", "S": "2 C at 1.75 and 1.76 Å (92° apart)"}, "lowest_mixture_of_other_formulas": [{"formula": "CH4", "space_group": "I-43m", "share_of_atoms": 0.486, "formation_energy_eV_per_atom": -0.258, "structure_is_from": "the Materials Project"}, {"formula": "C", "share_of_atoms": 0.458}, {"formula": "S", "share_of_atoms": 0.056}], "energy_above_that_mixture_meV_per_atom": 134}, "measured": ["Measured at 93 K: a = 14.175 Å, b = 7.407 Å, c = 7.026 Å and β = 99.32° (Mamada et al., Organic letters, 2012; COD 1508311). The relaxed volume is 3.9% smaller. In the measured cell, the relaxed fractional coordinates put every atom but H within 0.05 Å of its measured place, and every H within 0.18 Å. A measured place of H is often rough, above all where it was found with X-rays, which hardly see H and put it too near the atom that it is bonded to.", "Measured: volume 10.11 Å³/atom (93 K, diffraction)."], "notes_on_the_results": {"notes": ["The strongest bonds, judged by their lengths, form separate C₂₀H₁₄S₂ groups, and the shortest contact between those is H–H at 2.50 Å. Between atoms other than H it is C–C at 3.36 Å.", "No moments survive from a start with parallel spins.", "The band gap is indirect, from the zone-boundary point k = (0.5, 0, 0) to Γ. At their nearest, the two edges' k-points lie 0.23 Å⁻¹ apart. The least direct gap lies at the zone-boundary point k = (0.5, 0, 0). Here k is in the reciprocal axes of the conventional cell.", "In our tests on crystals of molecules, so narrow a gap in r²SCAN+rVV10 was typically 25 to 40% narrower than HSE06's, which may itself be too narrow."]}, "run_times": {"relaxation_and_ground_state": ["The learned potential PET-MAD, first guess at the structure, which DFT may not use (72 atoms): 54 s on 4 vCPUs (AMD EPYC).", "r²SCAN+rVV10 single point (72 atoms, 18 k-points, spin-polarised): 37 s on 16 vCPUs (Intel Xeon).", "r²SCAN+rVV10 relaxation, 3 runs (72 atoms): from 13 s (18 k-points, 2 steps) to 35 s (18 k-points, 13 steps) on 16 vCPUs (Intel Xeon), summing to 77 s.", "r²SCAN+rVV10 single point with band energies, 2 runs (72 atoms, 18 k-points): 11 s (bands at 11 k-points) and 33 s (bands at 42 k-points) on 16 vCPUs (Intel Xeon).", "Together these used 46 vCPU-minutes."]}}